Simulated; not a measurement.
{"formula": "Ca2FeIrO6", "space_group": "C2/m", "property": "plasma frequency and Fermi velocity", "method": {"name": "r²SCAN+U (U = 2.5 eV on Fe)", "program": "The DFT code and BoltzTraP2 26.3.1", "known_error": "In our tests on 28 metals, its plasma frequencies missed the measured ones by 13% in the median and were mostly too high, most of all in the magnets Fe and FeSn, at 1.7 and 2.6 times the measured."}, "notes": ["BoltzTraP2 interpolated the bands from 476 irreducible k-points. The sums over the Fermi surface are at 300 K, without spin–orbit coupling. The plasma frequency is Drude's, unscreened. All electrons are taken to have one mean free path λ, which isn't calculated. Correlations that make electrons heavier are left out.", "These figures depend on the U, and this method can leave a real Mott insulator metallic.", "These are the figures of the magnetic order that is given, and can change much with that order.", "The remaining notes are on the crystal's structure and ground state.", "The magnetic orders were compared without spin–orbit coupling, which is strong on Ir, and can change which is lowest.", "r²SCAN+U can choose the wrong magnetic order, or give one to a crystal that really has none."], "caution": "The crystal's structure or ground state is in some doubt; see the notes after the results.", "values": {"plasma_frequency_eV": 2.2, "rms_fermi_velocity_1e5_m_per_s": 2.85, "resistivity_times_mean_free_path_1e-16_ohm_m2": 30.8, "lowest_plasma_frequency_eV": 2.1, "highest_plasma_frequency_eV": 2.31, "resistivity_times_mean_free_path_along_best_axis_1e-16_ohm_m2": 27.9, "resistivity_times_mean_free_path_along_worst_axis_1e-16_ohm_m2": 33.4, "spin_polarisation_of_current_percent": -100}, "structure": {"cell": {"a": 9.413, "b": 5.453, "c": 5.492, "beta": 125.47}, "sites": [["Ca", "4i", 0.2496, 0, 0.7341], ["Fe", "2a", 0, 0, 0], ["Ir", "2d", 0, 0.5, 0.5], ["O", "4i", 0.2539, 0, 0.1597], ["O", "8j", 0.052, 0.2516, 0.3051]], "relaxed_in": "r²SCAN+U (U = 2.5 eV on Fe)", "starting_structure": "a calculated one from the Alexandria database"}, "ground_state": {"method": "r²SCAN+U", "program": "dft", "energy_above_hull_meV_per_atom": 25, "magnetic_order": "ferromagnetic"}, "notes_on_the_results": {"notes": ["The plasma frequency is 2.31 eV along b, 2.19 at 25° from the normal to the ab plane and 2.10 at 5° from [10−1], with a root mean square of 2.20.", "The resistivity times λ is 27.9 × 10⁻¹⁶ Ω m² along b, 31.8 at 19° from the normal to the ab plane and 33.4 at 19° from a, with a harmonic mean of 30.8.", "The mean plasma frequency is 0.00 eV for the majority spin and 2.20 eV for the minority spin, which add in squares. In these sums the two spins have 0.00 and 0.26 states per eV and atom. With one relaxation time, the current's spin polarisation is 100%, in favour of the minority spin.", "The remaining notes are on the crystal's structure and ground state.", "Another structure of this formula, one from the Materials Project in space group P2_1/c, lies 21 meV per atom below the crystal.", "The crystal comes out as a metal with its U, which suits insulators: a U favours moments, and an order of charges or orbitals that would open a gap can be missed."]}, "run_times": {"this_property": ["r²SCAN+U single point with band energies, 3 runs (10 atoms, 1,024 k-points, spin-polarised): from 23 s (bands at 205 k-points) to 30 s (bands at 476 k-points) on 16 vCPUs (AMD EPYC), summing to 82 s.", "BoltzTraP2, band interpolation and Boltzmann transport, 2 runs (10 atoms): 3 s (4 bands, 205 irreducible k-points) and 3 s (5 bands, 476 irreducible k-points) on 4 vCPUs (Intel Xeon).", "Together these used 22 vCPU-minutes."]}}